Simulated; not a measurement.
{"formula": "CaMgNbO4F", "space_group": "C2/c", "property": "spin–orbit splittings at the band edges", "method": {"name": "r²SCAN with spin–orbit coupling", "program": "dft", "known_error": "In our tests on 11 semiconductors with no atom heavier than tellurium, r²SCAN's split-off energies were typically 5% under the measured ones (in Carrier and Wei, arXiv:cond-mat/0403409), while its gaps are usually too narrow, and its spin splittings have had only one test against measurement (Sakano et al., arXiv:1205.3005)."}, "notes": ["The bands, and so the gap, were made self-consistent with spin–orbit coupling, with no atom moved.", "The crystal has an inversion, which with time reversal keeps every level twofold, so no band's spins are split.", "Coordinates of k are in the reciprocal axes of the conventional cell.", "The remaining notes are on the crystal's structure and ground state.", "In a wide-gap oxide of Ti, V, Nb, Ta, Mo or W, the gap in r²SCAN is typically 0 to 15% below the measured edge of absorption, by our tests."], "values": {"r²SCAN_gap_without_the_coupling_eV": 5.36, "r²SCAN_gap_with_the_coupling_eV": 5.36, "valence_top_at": "near k = (0, 0.25, 0)", "conduction_bottom_at": "Γ", "valence_spin_splitting_meV": 0, "valence_spin_splitting_coefficient_α_eV_Å": 0, "conduction_spin_splitting_meV": 0, "conduction_spin_splitting_coefficient_α_eV_Å": 0}, "structure": {"cell": {"a": 6.978, "b": 9.179, "c": 7.374, "beta": 115.82}, "sites": [["Ca", "4e", 0, 0.3241, 0.25], ["Mg", "4a", 0, 0, 0], ["Nb", "4e", 0, 0.6857, 0.25], ["O", "8f", 0.1208, 0.2071, 0.6117], ["O", "8f", 0.1914, 0.4411, 0.9292], ["F", "4e", 0, 0.0777, 0.25]], "relaxed_in": "r²SCAN", "starting_structure": "a calculated one from the Open Quantum Materials Database"}, "ground_state": {"method": "r²SCAN", "program": "dft", "energy_above_hull_meV_per_atom": 61, "magnetic_order": "none"}, "notes_on_the_results": {"notes": ["Without the coupling, neither edge is a threefold level that lies clear of the other bands, so no split-off energy is given."]}, "run_times": {"this_property": ["r²SCAN+SOC single point with band energies (16 atoms, 45 k-points, with a search for the band edges over many further k-points): 17 s on 16 vCPUs (AMD EPYC)."]}}